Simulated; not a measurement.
{"formula": "SrCN2", "space_group": "R-3m", "property": "point defect", "of": {"defect": "Ni on Sr's site"}, "method": {"name": "HSE06 supercell at one k-point, with the atoms held where r²SCAN left them after a search in PBEsol, and corrected for its size", "program": "VASP 6.6.1, with our DFT code for the band gap and the permittivities, and pydefect 0.10.1 for the correction", "known_error": "Twelve levels of V to Ni in five semiconductors, none an oxide or halide, lay 0.2 eV too near the valence band on average and up to 0.75."}, "notes": ["Charges from +2 to −4 were calculated, in a supercell of 48 atoms whose images lie 9.7 Å apart. There, at one mean-value k-point, away from Γ, VASP relaxed 33 defect structures with PBEsol, and then, with r²SCAN, the best at each charge that the defect held. A relaxation stops, often at its first step in the second functional, once it is predicted to gain under 4 meV more in the first or 8 meV in the second, and that gain is counted. One that runs out of steps may have up to 50 meV left. The size correction (after Kumagai and Oba) uses a static permittivity of 6.2 to 9.5 by axis.", "An electron that might trap itself beside it wasn't sought. Places off the site weren't searched at a charge of 0, and so small an ion may lie lower at one. Only the nearest neighbours are listed, so longer bonds may be left out.", "The remaining notes are on the crystal's structure and ground state.", "The gap in r²SCAN is typically 20 to 30% too narrow, by our tests."], "caution": "Some of these results are doubtful; see the notes after them.", "structure": {"cell": {"a": 3.973, "c": 15.095}, "sites": [["Sr", "3a", 0, 0, 0], ["C", "3b", 0, 0, 0.5], ["N", "6c", 0, 0, 0.4185]], "relaxed_in": "r²SCAN", "starting_structure": "a measured one from the Crystallography Open Database"}, "values": {"host_band_gap_eV": 4.38, "stable_charges": [1, 0, -1, -2], "transition_levels": [{"charges": "+1/0", "above_valence_band_eV": 0.11, "below_conduction_band_eV": 4.28}, {"charges": "0/-1", "above_valence_band_eV": 2.75, "below_conduction_band_eV": 1.63}, {"charges": "-1/-2", "above_valence_band_eV": 4.27, "below_conduction_band_eV": 0.11}]}, "ground_state": {"method": "r²SCAN", "program": "our DFT code", "energy_above_hull_meV_per_atom": 0, "magnetic_order": "none"}, "notes_on_the_results": {"notes": ["VASP then ran HSE06 on five of the defect's structures and on the perfect cell, with the atoms held. Those are the states that were stable in r²SCAN or might become so, and the hybrid hasn't tested any other charge. The valence-band top is the perfect cell's highest level, moved by r²SCAN's step from its k-point to the true top, and the gap of 4.4 eV is HSE06's by our DFT code.", "As the Fermi level rises through the gap, the defect's charge goes from +1 to 0, then −1, then −2. (+1/0) lies 0.11 eV above the valence-band top and 4.28 eV below the conduction-band bottom. (0/−1) lies 2.75 eV above the valence-band top and 1.63 eV below the conduction-band bottom. (−1/−2) lies 4.27 eV above the valence-band top and 0.11 eV below the conduction-band bottom.", "Counting from the valence-band top, the study from r²SCAN's energies, in the same gap, has (+1/0) at 0.59 eV; (0/−1) at 2.82 eV; (−1/−2) at 3.61 eV.", "At a charge of 0, with two unpaired electrons and 90% of the atoms' spin on one Ni, it has 5 N at 2.10 to 2.23 Å, where Sr had 6 N at 2.63 Å (of which 1 N is now 3.31 Å away), and lies 0.3 Å off the site. At a charge of −1, with one unpaired electron and 96% of the atoms' spin on one Ni, it has 3 N at 1.98 Å, where Sr had 6 N at 2.63 Å (of which 3 N are now 3.96 to 4.09 Å away), and lies 1.3 Å off the site. At a charge of +1, with one unpaired electron and 70% of the atoms' spin on one Ni, it has 5 N at 2.03 to 2.17 Å, where Sr had 6 N at 2.63 Å (of which 1 N is now 3.22 Å away), and lies 0.3 Å off the site. At a charge of −2, it has 2 N at 1.89 Å and 2 C at 2.05 to 2.19 Å, where Sr had 6 N at 2.63 Å (of which 4 N are now 3.41 to 4.60 Å away), and lies 1.9 Å off the site.", "Where Ni has a partly filled d or f shell, its levels are less sure, since its structures and spins are r²SCAN's, and a hybrid too can misplace such a shell. That near the conduction-band bottom, and at so high a charge, (−1/−2) may not lie in the gap at all, given the error of the correction for the cell's size.", "The level (+1/0) lies so near the valence-band top that the charge +1 may not be stable. HSE06 often makes so wide a gap too narrow, by a few tenths of an eV or, in the widest, by over 2 eV, so levels may lie further from one edge or both than is given, and one just inside the true gap may be missed.", "Another form of this crystal is 1 meV per atom lower, so this one may be unstable to a distortion that this supercell can't hold."]}, "run_times": {"this_property": ["Our DFT code, r²SCAN single point (4 atoms, 196 k-points): 4 s on 4 vCPUs (AMD EPYC).", "Our DFT code, HSE06 single point with band energies (4 atoms, 108 k-points, bands at 2 k-points): 7 s on 16 vCPUs (AMD EPYC).", "Our DFT code, r²SCAN single point with band energies (4 atoms, 320 k-points, bands at 4 k-points): 6 s on 4 vCPUs (AMD EPYC).", "Our DFT code, r²SCAN DFPT Γ-point phonons, permittivity and Born charges with their ground state (4 atoms, 196 k-points, further k-points of its own for the field's response): 16 s on 4 vCPUs (AMD EPYC).", "pydefect, finite-size charge corrections, 42 runs: 2 to 4 s each on 4 vCPUs, summing to 1.8 min.", "Its runs, timed or not, include those on the perfect crystal, and the semilocal search for the defect's structures."]}}